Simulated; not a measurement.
{"formula": "Y5Si2Te2", "space_group": "Cmce", "property": "Bader charges", "method": {"name": "r²SCAN+rVV10, with Bader's analysis of the density", "program": "our DFT code", "known_error": "In our tests on over 100 crystals, our DFT code's and VASP's mean charges of an element differed by 0.01 e in the median, and by about 0.3 e at most, in perchlorates, where our DFT code's match a calculation with all the electrons."}, "notes": ["Sites are numbered by element in the order of the structure's list, and are given only where an element's atoms differ by 0.05 e or more.", "A Bader charge is not an oxidation state: in a salt it's usually smaller, and in an alloy it also counts how the atoms share the space.", "Our own script averages the atoms' charges, and gives any maximum of the density on a bond between two like atoms of a non-metal or metalloid to those atoms.", "Electrons between the atoms, as in an electride, count as an atom's unless the density has a maximum there.", "The values leave out spin–orbit coupling.", "The remaining notes are on the crystal's structure and ground state.", "r²SCAN+rVV10 can give a metal moments that are too large, or that the real one lacks, and can choose the wrong order."], "structure": {"cell": {"a": 15.144, "b": 7.802, "c": 7.782}, "sites": [["Y", "4a", 0, 0, 0], ["Y", "16g", 0.1244, 0.1651, 0.3337], ["Si", "8f", 0, 0.1319, 0.6309], ["Te", "8d", 0.206, 0, 0]], "relaxed_in": "r²SCAN+rVV10", "starting_structure": "a calculated one from the Alexandria database"}, "values": {"mean_charges_e": {"Y": 1.49, "Si": -2.13, "Te": -1.6}, "charges_of_unlike_sites_e": {"Y1": 1.34, "Y2": 1.53}, "mean_basin_volumes_Å3": {"Y": 17.4, "Si": 31.3, "Te": 40.2}}, "ground_state": {"method": "r²SCAN+rVV10", "program": "our DFT code", "energy_above_hull_meV_per_atom": 38, "magnetic_order": "ferromagnetic"}, "run_times": {"this_property": ["Our DFT code, r²SCAN+rVV10 single point with Bader charges, 2 runs (18 atoms, 240 k-points, spin-polarised): 87 s to 2.5 min each on 16 vCPUs (AMD EPYC)."]}}